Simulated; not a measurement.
{"formula": "ZnAl2O4", "space_group": "Fd-3m", "property": "point defect", "of": {"defect": "In on Zn's site"}, "method": {"name": "HSE06 supercell at one k-point, with the atoms relaxed from where r²SCAN left them after a search in PBEsol, and corrected for its size, with r²SCAN's changes of energy in a larger supercell of 182 atoms", "program": "VASP 6.6.1, with our DFT code for the band gap and the permittivities, and pydefect 0.10.1 for the correction", "known_error": "Twenty donors' levels were 0.13 eV from measured ones on average, but the eight deeper than 0.1 eV were 0.3 off and the worst 1.2; those tests had no larger supercell and no relaxation in the hybrid."}, "notes": ["Charges from +1 to −1 were calculated, in a supercell of 84 atoms whose images lie 9.9 Å apart. There, at one mean-value k-point, away from Γ, VASP relaxed ten defect structures with PBEsol, and then, with r²SCAN, the best at each charge that the defect held. A relaxation stops, often at its first step in the second functional, once it is predicted to gain under 4 meV more in the first or 8 meV in the second, and that gain is counted. One that runs out of steps may have up to 50 meV left. The size correction (after Kumagai and Oba) uses a static permittivity of 8.6.", "Only the nearest neighbours are listed, so longer bonds may be left out.", "The remaining notes are on the crystal's structure and ground state.", "The gap in r²SCAN is typically 20 to 30% too narrow, by our tests."], "caution": "Some of these results are doubtful; see the notes after them.", "structure": {"origin_choice": 2, "cell": {"a": 8.079}, "sites": [["Zn", "8a", 0.125, 0.125, 0.125], ["Al", "16d", 0.5, 0.5, 0.5], ["O", "32e", 0.2641, 0.2641, 0.2641]], "relaxed_in": "r²SCAN", "starting_structure": "a measured one from the Crystallography Open Database"}, "values": {"host_band_gap_eV": 5.99, "stable_charges": [1, 0], "further_charges_may_be_stable": true, "transition_levels": [{"charges": "+1/0", "above_valence_band_eV": null, "below_conduction_band_eV": null}]}, "ground_state": {"method": "r²SCAN", "program": "our DFT code", "energy_above_hull_meV_per_atom": 0, "magnetic_order": "none"}, "notes_on_the_results": {"notes": ["VASP then relaxed the perfect cell and four of the defect's structures in HSE06, on the same lattice. The perfect cell's atoms hardly moved. The valence-band top is the perfect cell's highest level, moved by r²SCAN's step from its k-point to the true top, and the gap of 6.0 eV is HSE06's by our DFT code.", "With r²SCAN, VASP also relaxed the states that are stable or nearly so in a larger supercell, of 182 atoms whose images lie 12.8 Å apart, and corrected them likewise. That changed their energies by +0.03 eV at +1 and −0.05 eV at 0. HSE06 wasn't run in that cell, and its energies at those charges are given the same changes.", "As the Fermi level rises through the gap, the defect's charge goes from +1 to 0. (+1/0) isn't settled: at a charge of 0, the study in r²SCAN, with self-interaction taken out, traps its electron, and the hybrid binds it less than that study does, and by under 0.6 eV if at all, starting from a structure from that study. Whatever that state's energy, the charges +1 and −1 cross 5.79 eV above the valence-band top and 0.20 eV below the conduction-band bottom, so the donor level is at least that deep. It isn't known whether the defect can turn negative.", "Counting from the valence-band top, the study from r²SCAN's energies, in the same gap, has (+1/0) at 4.72 eV. That study's energy at a charge of 0 isn't plain r²SCAN's, whose self-interaction tends to spread a carrier. The trapped electron's energy is taken from its orbital, as calculated in the same structure without that carrier. Not all of that study's levels are settled.", "At a charge of +1, it has 4 O at 2.00 Å, where Zn had 4 O at 1.95 Å.", "The defect's own relaxation in HSE06 gained 0.01 eV at +1 and 0.01 eV at −1. With self-interaction taken out, the study in r²SCAN traps an electron 1.26 eV from the conduction-band bottom, at a charge of 0. Methods can differ by half an eV or more on such a carrier, even on one structure.", "These further numbers aren't settled. A state at a charge of 0 isn't counted, since a carrier is bound less than in r²SCAN with its self-interaction taken out. If it is counted, then by HSE06's own states, at +1, 0 and −1, (+1/0) lies 0.56 eV below the conduction-band bottom.", "No starting structure put a second electron into the first one's distortion, so a state with two may lie lower than any here, which would deepen its level or add one.", "HSE06 often makes so wide a gap too narrow, by a few tenths of an eV or, in the widest, by over 2 eV, so levels may lie further from one edge or both than is given, and one just inside the true gap may be missed."]}, "run_times": {"this_property": ["Our DFT code, r²SCAN single point (14 atoms, 4×4×4 k-mesh): 7 s on 4 vCPUs (Intel Xeon Platinum 8488C).", "Our DFT code, HSE06 single point (14 atoms, 4×4×4 k-mesh): 12 s on 16 vCPUs (AMD EPYC).", "Our DFT code, r²SCAN single point with band energies (14 atoms, 5×5×5 k-mesh, bands at 4 k-points): 7 s on 4 vCPUs (AMD EPYC).", "Our DFT code, r²SCAN DFPT Γ-point phonons, permittivity and Born charges with their ground state (14 atoms, 4×4×4 k-mesh, further k-points of its own for the field's response): 27 s on 4 vCPUs (Intel Xeon 6975P-C).", "pydefect, finite-size charge corrections, 19 runs: 2 to 5 s each on 4 vCPUs, summing to 56 s.", "Its runs, timed or not, include those on the perfect crystal, and the semilocal search for the defect's structures."]}}